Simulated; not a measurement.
{"formula": "SnO2", "space_group": "Pa-3", "property": "point defect", "of": {"defect": "F on O's site"}, "method": {"name": "DD-RSH-CAM supercell at one k-point, with the atoms held where r²SCAN left them after a search in PBEsol, and corrected for its size", "program": "VASP 6.6.1, with our DFT code for the band gap and the permittivities, and pydefect 0.10.1 for the correction", "known_error": "Seventeen donors' levels were 0.19 eV from measured ones on average, but the six deeper than 0.1 eV were 0.4 off and the worst 1.7."}, "notes": ["Charges from +1 to −1 were calculated, in a supercell of 96 atoms whose images lie 10.2 Å apart. There, at one mean-value k-point, away from Γ, VASP relaxed nine defect structures with PBEsol, and then, with r²SCAN, the best at each charge that the defect held. A relaxation stops, often at its first step in the second functional, once it is predicted to gain under 4 meV more in the first or 8 meV in the second, and that gain is counted. One that runs out of steps may have up to 50 meV left. The size correction (after Kumagai and Oba) uses a static permittivity of 21.", "Only the nearest neighbours are listed, so longer bonds may be left out.", "The remaining notes are on the crystal's structure and ground state.", "The gap of an oxide of Zn, Cd, In or tetravalent Sn in r²SCAN is often half the real one."], "caution": "Some of these results are doubtful; see the notes after them.", "values": {"host_band_gap_eV": 3.42, "stable_charges": [1, 0], "transition_levels": [{"charges": "+1/0", "above_valence_band_eV": 3.42, "below_conduction_band_eV": 0.0, "kind": "shallow donor"}]}, "structure": {"cell": {"a": 5.101}, "sites": [["Sn", "4a", 0, 0, 0], ["O", "8c", 0.3397, 0.3397, 0.3397]], "relaxed_in": "r²SCAN", "starting_structure": "a calculated one from the Materials Project"}, "ground_state": {"method": "r²SCAN", "program": "our DFT code", "energy_above_hull_meV_per_atom": 99, "magnetic_order": "none"}, "notes_on_the_results": {"notes": ["VASP then ran DD-RSH-CAM on two of the defect's structures and on the perfect cell, with the atoms held. Those are the states that were stable in r²SCAN or might become so, and the hybrid hasn't tested any other charge. The valence-band top is the perfect cell's highest level, moved by r²SCAN's step from its k-point to the true top, and the gap of 3.4 eV is DD-RSH-CAM's by our DFT code. These values leave out spin–orbit coupling, which hardly changes the ground state's gap. DD-RSH-CAM's share of exact exchange falls from 100% at short range to 21% at long range, which is the inverse of the crystal's electronic permittivity, and is half way between at 0.3 Å.", "As the Fermi level rises through the gap, the defect's charge goes from +1 to 0. (+1/0) is shallow: no deeper state of its electron was found, and a hydrogen-like model with a calculated band mass of 0.18 free-electron masses binds it by under 0.01 eV. No negative state was found to be stable in the gap.", "Counting from the valence-band top, the study from r²SCAN's energies, in HSE06's gap of 2.6 eV, has (+1/0) shallow, under 0.01 eV from the conduction-band bottom by a hydrogen-like model.", "At a charge of +1, it has 3 Sn at 2.22 Å and 6 O at 2.64 to 2.67 Å, where O had 3 Sn at 2.08 Å and 6 O at 2.71 Å.", "In DD-RSH-CAM some of the charge is in a band at a charge of 0, so that state is left out.", "At a charge of −1 the extra electrons spread widely from each of the search's usual starting structures that settled in PBEsol, whose conduction band lies too low. So three distorted starting structures were relaxed again at a k-point where that band lies 1.59 eV higher. None gave a settled structure with those electrons localised in the gap. A DX centre isn't ruled out.", "These further numbers aren't settled. A state at a charge of 0 isn't counted, since some of the charge is in a band. If it is counted, then by DD-RSH-CAM's own states, at +1 and 0, (+1/0) lies 0.57 eV inside the conduction band. The energy of so spread an electron depends on the cell. At its one k-point, the perfect crystal's lowest empty level lies 1.09 eV above the conduction-band bottom, and the electron gains up to 0.37 eV by exchange with itself.", "A shallow level's depth isn't the hybrid's own, since the model takes its mass and permittivity from the study in r²SCAN. In our tests on nine oxides of Zn, Cd or main-group metals, DD-RSH-CAM's gap was always wider than the measured one, by 0.7 eV on average. So this gap may be too wide, and levels may lie nearer one edge or both than is given.", "The remaining notes are on the crystal's structure and ground state.", "The crystal lies 99 meV per atom above another structure of this formula, one from the Materials Project in space group P4_2/mnm."]}, "run_times": {"this_property": ["Our DFT code, r²SCAN DFPT permittivity and Born charges with their ground state (12 atoms, 108 k-points, further k-points of its own for the field's response): 16 s on 16 vCPUs (AMD EPYC).", "Our DFT code, RPA@r²SCAN dielectric matrix at one q-point with its ground state (12 atoms, 4 k-points, 1,191 empty bands, 150 eV screening cutoff): 12 s on 16 vCPUs (Intel Xeon).", "Our DFT code, DD-RSH-CAM single point (12 atoms, 5×5×5 k-mesh): 22 s on 16 vCPUs (Intel Xeon).", "Our DFT code, DD-RSH-CAM's screened stand-in single point with band energies (12 atoms, 5×5×5 k-mesh, bands at 1 k-point): 25 s on 16 vCPUs (Intel Xeon).", "Our DFT code, r²SCAN single point (12 atoms, 5×5×5 k-mesh): 7 s on 4 vCPUs (Intel Xeon).", "Our DFT code, HSE06 single point with band energies (12 atoms, 5×5×5 k-mesh, bands at 1 k-point): 22 s on 16 vCPUs (Intel Xeon).", "Our DFT code, r²SCAN single point with band energies (12 atoms, 128 k-points, bands at 4 k-points): 6 s on 4 vCPUs (Intel Xeon).", "Our DFT code, r²SCAN DFPT Γ-point phonons, permittivity and Born charges with their ground state (12 atoms, 108 k-points, further k-points of its own for the field's response): 27 s on 16 vCPUs (AMD EPYC).", "pydefect, finite-size charge corrections, 9 runs: 2 to 3 s each on 4 vCPUs, summing to 19 s.", "Its runs, timed or not, include those on the perfect crystal, and the semilocal search for the defect's structures."]}}